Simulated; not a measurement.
{"subject": "A step of wet etching: the Ge–Si bond of Ge(OSiH₃)(SiH₃)₂–SiH₃, attacked in water by OH⁻, with 3 further water molecules", "context": "The cluster is a free molecule that stands for one site of SiGe under its native oxide, with no lattice to hold it. The etchant is met in TMAH, KOH and ammonia baths. Clusters and etchants are crossed systematically, so this needn't be a workable etch, and one step's rate isn't a film's etch rate.", "cluster_smiles": "[SiH3][O][Ge:1]([SiH3])([SiH3])[SiH3:2]", "etchant_smiles": "[OH-:3]", "numbered_atoms": "1 is the centre, 2 leaves it, and 3 or an atom like it attacks. Protons on N, O, S and halogens are free to move, so the names are of the starting forms.", "total_charge": -1, "method": {"search": "A learned potential (OrbMol-v2), with a correction for the solvent that we fitted to DFT, searched at random for the complexes, intermediates and saddles, with protons passing directly or by way of the other molecules. It kept only paths on which the named etchant breaks the named bond, though a water may bind the centre too, and which leave the cluster's other bonds whole. So an attack by another of the molecules, on another bond or on a capping group may be faster. Most of that search ran on a quicker network that we taught to copy the potential, which then refined the lowest. All structures are closed shells, so no path by way of radicals, or of the solid's own electrons and holes, was searched.", "structures_and_vibrations": "B3LYP-D4 in PySCF, in a C-PCM continuum of water with SMD's radii (but at least 2 Å for metals), then converged the lowest candidates, followed each saddle downhill to both its ends by relaxations in short steps, and gave the vibrations, by differences of its forces. Its basis is def2-SVP on H to F, and def2-TZVP on heavier atoms without the main groups' f functions, with diffuse functions on N, chalcogens and halogens. Every structure, vibration and energy here is from DFT or beyond. ", "energies": "Final energies are single points by PySCF, in the def2-TZVPD basis with density fitting, in SMD's continuum of water at 25 °C, with SMD18's radii for Br and I and at least 2 Å for each metal. Elements past Kr have def2's scalar-relativistic core potentials, and there is no other relativity, no spin–orbit coupling and no counterpoise correction. The second continuum is C-PCM, with 1.2 times the van der Waals radii (1.32 Å for H, and at least 2.4 Å for metals) and no surface tensions. The values in a vacuum are on the same structures. There most ions with two or more negative charges don't bind their last electrons, which only the basis holds in. CCSD(T) is a composite estimate of its basis limit in a vacuum, with ωB97M-V's solvation energy added: Hartree–Fock in quadruple zeta, MP2's correlation extrapolated from triple and quadruple zeta (both by PySCF), and Psi4's DLPNO-CCSD(T) less its local MP2 in triple zeta, with its normal cut-offs, but for a tight one on pairs and looser ones on triples. The bases are jun-cc-pV(n+d)Z for H, B to F and Al to Cl, cc-pwCVnZ for the d block, and aug-cc-pwCVnZ less its highest diffuse shell for the heavier p block, with core potentials from Cu on. The d block's outer cores and the heavier p block's d shells are correlated, and other cores are frozen. On 14 small reactions of ours, the local approximation was 0.014 eV (0.6% of their mean size) from canonical CCSD(T) on average, and at most 0.04 eV (3%), and bound every complex a little too weakly.", "charges_and_bond_orders": "Charges, Wiberg's bond orders (both in intrinsic atomic orbitals) and frontier levels are ωB97M-V's in SMD. Atoms are numbered by their lines in that point's own structure, and angles are in degrees.", "free_energies": "A free energy adds to each method's energy the zero-point and thermal terms of a rigid rotor and harmonic oscillator, with Grimme's free-rotor entropy for soft modes, at 1 mol/L. Each state is the lowest arrangement that was found for it, with no symmetry number or entropy of conformers, so values are for one bond. Changes of conformer and of hydrogen bonds, the moves of protons away from an intermediate's centre or within the reactants' and products' complexes, and a metal's uptake of water are all taken to be fast.", "barriers_and_rates": "The barrier is the largest rise in free energy along the path, from the separate reactants, their complex, or any intermediate that is reached before that rise's top. B3LYP-D4, with estimated thermal terms, judges which minima off the path are so reached. But where such a minimum seemed deep enough to raise the barrier, and its way in lay within about 30 kJ/mol of that top, ωB97M-V at 25 °C settles it for all methods. Every method's barrier is along the path that is lowest by ωB97M-V, which needn't be its own lowest. Rates are Eyring's, with no tunnelling or recrossing. The continuum is that of pure water at 25 °C at every temperature, which is a rough stand-in for a hot or concentrated bath, and its own entropy is counted in the energy. Bringing molecules together costs a gas's entropy here, so a barrier from the separate reactants probably grows too fast with temperature, by roughly 15 kJ/mol in 100 K, and these rates give no reliable activation energy."}, "known_errors": "These calculations missed their check against measurements, in every method. On 31 measured rates of molecules in water, ωB97M-V's barriers are 13 kJ/mol (17%) off on average, which is over a hundredfold in rate. It orders 49 of 53 clearly different pairs of molecules' rates rightly, but its differences are about as far off as the measured ones are large. Against 19 etch rates of Si, Ge and their compounds, each taken as one site's barrier, it's 27 kJ/mol (30%) off, and orders only 16 of 21 clear pairs rightly, so it doesn't predict selectivities. Its 22 activation energies are 30 kJ/mol (51%) too low on average. No molecule tested an oxidation, fluoride's attack on Si, or any bond of Si or Ge but Si–O, and nothing tested HfO₂, ZrO₂, a low-k film or any III–V compound but AlN. For bonds of Ge, ωB97M-V rightly makes SiGe slower than Si in TMAH, but with a barrier 40 kJ/mol (46%) too high. That of Ge in H₂O₂ is 57 (83%) too high, which wrongly makes it slower than Si there, though it really etches far faster. Water's own path also runs in such a bath, so a barrier above water's doesn't mean that this etchant slows the step. In our own tests, three new searches in place of the one, with an earlier and less thorough way of following them up, moved 102 barriers by 4 kJ/mol (6%) on average, 13 of them by over 10, and by at most 26. Converging and vibrating the structures again in a triple-zeta basis on every atom moved 21 smaller cases' barriers by 1.2 kJ/mol (1.4%) on average, and by at most 4. The forces leave out the grid's response. Adding it, on a finer grid, moved 34 structures' free energies by 0.3 kJ/mol on average (0.4% of a typical barrier), and by at most 3.", "separate_reactants": {"about": "The zero of every level is the cluster alone at 1 mol/L, and the etchant together with its waters at 1 mol/L, each in the continuum.", "cluster": {"centre": "Ge3", "centre's_charge": 0.31, "centre's_neighbours": [{"atoms": "Ge3–Si6", "group": "SiH₃, which leaves", "length_ang": 2.404, "bond_order": 0.96, "charge": 0.43}, {"atoms": "Ge3–O2", "group": "O(Si)", "length_ang": 1.848, "bond_order": 0.69, "charge": -0.98, "hydrogen_bonds_accepted": 0, "angle_from_the_leaving_atom": 106}, {"atoms": "Ge3–Si4", "group": "SiH₃", "length_ang": 2.397, "bond_order": 0.97, "charge": 0.45, "angle_from_the_leaving_atom": 114}, {"atoms": "Ge3–Si5", "group": "SiH₃", "length_ang": 2.403, "bond_order": 0.96, "charge": 0.43, "angle_from_the_leaving_atom": 114}], "highest_filled_eV": -9.372, "lowest_empty_eV": 0.672}, "etchant_with_its_waters": {"molecules": "OH⁻ + 3 H₂O", "highest_filled_eV": -9.85}}, "mechanism": "associative: the centre takes a new group, and the bond breaks afterwards", "lowest_path_found": [{"point": "saddle 1", "what": "Between the two ends of its descents, Ge3–O8 forms and H24 moves from O8 to O10.", "unstable_mode_per_cm": "325i", "that_mode_mostly_changes": ["O10–H24", "O8–H24"], "free_energy_at_25_C_kJ_per_mol": {"ωB97M-V": 27.4, "PBE0-D3(BJ)": 31.9, "r²SCAN-D4": 24.2, "LC-ωPBE-D3(BJ)": 32.0, "ωB97M-V in C-PCM": 27.3}, "energy_without_thermal_terms_by_ωB97M-V_kJ_per_mol": -36.2, "centre": "Ge3", "centre's_charge": 0.31, "centre's_neighbours": [{"atoms": "Ge3–Si6", "group": "SiH₃, which leaves", "length_ang": 2.391, "bond_order": 0.96, "charge": 0.43}, {"atoms": "Ge3–O2", "group": "O(Si)", "length_ang": 1.896, "bond_order": 0.6, "charge": -1.01, "hydrogen_bonds_accepted": 0, "angle_from_the_leaving_atom": 103}, {"atoms": "Ge3–Si4", "group": "SiH₃", "length_ang": 2.398, "bond_order": 0.96, "charge": 0.43, "angle_from_the_leaving_atom": 115}, {"atoms": "Ge3–Si5", "group": "SiH₃", "length_ang": 2.386, "bond_order": 0.97, "charge": 0.46, "angle_from_the_leaving_atom": 117}, {"atoms": "Ge3–O8", "group": "OH₂", "length_ang": 2.644, "bond_order": 0.12, "charge": -0.81, "hydrogen_bonds_accepted": 1, "angle_from_the_leaving_atom": 77}], "other_changing_bonds": [{"atoms": "O8–H24", "length_ang": 1.132, "bond_order": 0.51}, {"atoms": "O10–H24", "length_ang": 1.312, "bond_order": 0.35}]}, {"point": "intermediate 1", "what": "an adduct", "molecules": "GeSi₄H₁₃O₂⁻ + 3 H₂O", "free_energy_at_25_C_kJ_per_mol": {"ωB97M-V": 12.6, "PBE0-D3(BJ)": 23.3, "r²SCAN-D4": 16.2, "LC-ωPBE-D3(BJ)": 21.9, "ωB97M-V in C-PCM": 10.2}, "energy_without_thermal_terms_by_ωB97M-V_kJ_per_mol": -63.5, "centre": "Ge3", "centre's_charge": 0.32, "centre's_neighbours": [{"atoms": "Ge3–Si6", "group": "SiH₃, which leaves", "length_ang": 2.377, "bond_order": 0.97, "charge": 0.45}, {"atoms": "Ge3–O2", "group": "O(Si)", "length_ang": 2.388, "bond_order": 0.2, "charge": -1.05, "hydrogen_bonds_accepted": 1, "angle_from_the_leaving_atom": 78}, {"atoms": "Ge3–Si4", "group": "SiH₃", "length_ang": 2.386, "bond_order": 0.96, "charge": 0.43, "angle_from_the_leaving_atom": 130}, {"atoms": "Ge3–Si5", "group": "SiH₃", "length_ang": 2.4, "bond_order": 0.97, "charge": 0.42, "angle_from_the_leaving_atom": 114}, {"atoms": "Ge3–O10", "group": "OH", "length_ang": 1.96, "bond_order": 0.54, "charge": -0.9, "hydrogen_bonds_accepted": 1, "angle_from_the_leaving_atom": 95}]}, {"point": "held point 1", "what": "No lower saddle was found for this part, in which Ge3–Si6 breaks. In its place this is the structure relaxed with Ge3–Si6 held apart, from which DFT falls to the bonded side when it's let go.", "force_left_on_that_bond_eV_per_ang": 0.15, "free_energy_at_25_C_kJ_per_mol": {"ωB97M-V": 94.1, "PBE0-D3(BJ)": 107.5, "r²SCAN-D4": 107.6, "LC-ωPBE-D3(BJ)": 115.8, "ωB97M-V in C-PCM": 97.0}, "energy_without_thermal_terms_by_ωB97M-V_kJ_per_mol": 39.0, "centre": "Ge3", "centre's_charge": 0.83, "centre's_neighbours": [{"atoms": "Ge3–Si6", "group": "SiH₃, which leaves", "length_ang": 4.305, "bond_order": 0, "charge": -0.35}, {"atoms": "Ge3–O2", "group": "O(Si)", "length_ang": 1.847, "bond_order": 0.65, "charge": -0.97, "hydrogen_bonds_accepted": 1, "angle_from_the_leaving_atom": 105}, {"atoms": "Ge3–Si4", "group": "SiH₃", "length_ang": 2.401, "bond_order": 0.94, "charge": 0.42, "angle_from_the_leaving_atom": 64}, {"atoms": "Ge3–Si5", "group": "SiH₃", "length_ang": 2.397, "bond_order": 0.95, "charge": 0.42, "angle_from_the_leaving_atom": 65}, {"atoms": "Ge3–O9", "group": "OH", "length_ang": 1.82, "bond_order": 0.77, "charge": -0.84, "hydrogen_bonds_accepted": 1, "angle_from_the_leaving_atom": 151}]}, {"point": "intermediate 2", "what": "an intermediate with the bond broken and a new group on the centre", "molecules": "GeSi₃H₁₀O₂ + SiH₃⁻ + 3 H₂O", "free_energy_at_25_C_kJ_per_mol": {"ωB97M-V": 84.6, "PBE0-D3(BJ)": 90.7, "r²SCAN-D4": 88.2, "LC-ωPBE-D3(BJ)": 102.5, "ωB97M-V in C-PCM": 80.8}, "energy_without_thermal_terms_by_ωB97M-V_kJ_per_mol": 15.5, "centre": "Ge3", "centre's_charge": 0.81, "centre's_neighbours": [{"atoms": "Ge3–Si6", "group": "SiH₃, which leaves", "length_ang": 4.032, "bond_order": 0, "charge": -0.27}, {"atoms": "Ge3–O2", "group": "O(Si)", "length_ang": 1.841, "bond_order": 0.67, "charge": -0.96, "hydrogen_bonds_accepted": 1, "angle_from_the_leaving_atom": 92}, {"atoms": "Ge3–Si4", "group": "SiH₃", "length_ang": 2.398, "bond_order": 0.95, "charge": 0.44, "angle_from_the_leaving_atom": 155}, {"atoms": "Ge3–Si5", "group": "SiH₃", "length_ang": 2.407, "bond_order": 0.93, "charge": 0.41, "angle_from_the_leaving_atom": 66}, {"atoms": "Ge3–O7", "group": "OH", "length_ang": 1.818, "bond_order": 0.77, "charge": -0.85, "hydrogen_bonds_accepted": 1, "angle_from_the_leaving_atom": 53}]}, {"point": "saddle 2", "what": "Between the two ends of its descents, H23 moves from O7 to Si6.", "unstable_mode_per_cm": "1130i", "that_mode_mostly_changes": ["O7–H23", "Si6–H23"], "free_energy_at_25_C_kJ_per_mol": {"ωB97M-V": 89.8, "PBE0-D3(BJ)": 89.9, "r²SCAN-D4": 77.9, "LC-ωPBE-D3(BJ)": 102.6, "ωB97M-V in C-PCM": 86.5}, "energy_without_thermal_terms_by_ωB97M-V_kJ_per_mol": 36.2, "centre": "Ge3", "centre's_charge": 0.82, "centre's_neighbours": [{"atoms": "Ge3–Si6", "group": "SiH₃, which leaves", "length_ang": 4.06, "bond_order": 0, "charge": 0.0}, {"atoms": "Ge3–O2", "group": "O(Si)", "length_ang": 1.844, "bond_order": 0.66, "charge": -0.99, "hydrogen_bonds_accepted": 0, "angle_from_the_leaving_atom": 97}, {"atoms": "Ge3–Si4", "group": "SiH₃", "length_ang": 2.404, "bond_order": 0.93, "charge": 0.4, "angle_from_the_leaving_atom": 70}, {"atoms": "Ge3–Si5", "group": "SiH₃", "length_ang": 2.399, "bond_order": 0.94, "charge": 0.41, "angle_from_the_leaving_atom": 151}, {"atoms": "Ge3–O7", "group": "OH", "length_ang": 1.79, "bond_order": 0.83, "charge": -0.88, "hydrogen_bonds_accepted": 2, "angle_from_the_leaving_atom": 45}], "other_changing_bonds": [{"atoms": "Si6–H23", "length_ang": 1.836, "bond_order": 0.55}, {"atoms": "O7–H23", "length_ang": 1.244, "bond_order": 0.39}]}, {"point": "the products' complex", "molecules": "GeSi₃H₉O₂⁻ + SiH₄ + 3 H₂O", "free_energy_at_25_C_kJ_per_mol": {"ωB97M-V": -8.6, "PBE0-D3(BJ)": 8.2, "r²SCAN-D4": -5.6, "LC-ωPBE-D3(BJ)": -0.4, "ωB97M-V in C-PCM": -4.8}, "energy_without_thermal_terms_by_ωB97M-V_kJ_per_mol": -60.2, "centre": "Ge3", "centre's_charge": 0.84, "centre's_neighbours": [{"atoms": "Ge3–Si6", "group": "SiH₄, which leaves", "length_ang": 4.186, "bond_order": 0, "charge": 0.57}, {"atoms": "Ge3–O2", "group": "O(Si)", "length_ang": 1.853, "bond_order": 0.64, "charge": -0.98, "hydrogen_bonds_accepted": 0}, {"atoms": "Ge3–Si4", "group": "SiH₃", "length_ang": 2.406, "bond_order": 0.93, "charge": 0.4}, {"atoms": "Ge3–Si5", "group": "SiH₃", "length_ang": 2.414, "bond_order": 0.92, "charge": 0.37}, {"atoms": "Ge3–O7", "group": "O", "length_ang": 1.762, "bond_order": 0.92, "charge": -0.96, "hydrogen_bonds_accepted": 3}]}], "barrier": {"at_25_C_kJ_per_mol": {"ωB97M-V": 94.1, "PBE0-D3(BJ)": 107.5, "r²SCAN-D4": 107.6, "LC-ωPBE-D3(BJ)": 115.8, "ωB97M-V in C-PCM": 97.0}, "range_over_the_methods_kJ_per_mol": 21.7, "that_range_as_percent_of_ωB97M-V's_barrier": 23, "by_ωB97M-V_it_runs": "from the separate reactants to held point 1", "its_parts_by_ωB97M-V_kJ_per_mol": {"energy_in_a_vacuum": 19.0, "the_continuum": 20.0, "zero_point_energy": 5.8, "thermal_enthalpy": 2.9, "minus_T_times_entropy": 46.3}, "the_same_rise_by_the_structures'_B3LYP-D4_kJ_per_mol": 115.8}, "rates": [{"celsius": 25, "barrier_by_ωB97M-V_kJ_per_mol": 94.1, "log10_of_the_rate_per_second_with_1_mol_per_L_of_etchant": {"ωB97M-V": -3.7, "PBE0-D3(BJ)": -6.0, "r²SCAN-D4": -6.1, "LC-ωPBE-D3(BJ)": -7.5, "ωB97M-V in C-PCM": -4.2}, "log10_of_the_dilute_rate_constant_from_the_separate_reactants_by_ωB97M-V_L_per_mol_s": -3.7}, {"celsius": 80, "barrier_by_ωB97M-V_kJ_per_mol": 102.7, "log10_of_the_rate_per_second_with_1_mol_per_L_of_etchant": {"ωB97M-V": -2.3, "PBE0-D3(BJ)": -4.3, "r²SCAN-D4": -4.3, "LC-ωPBE-D3(BJ)": -5.5, "ωB97M-V in C-PCM": -2.8}}], "no_reactants'_complex": "By ωB97M-V at 25 °C, the lowest that was found lies above both the separate reactants and a saddle or held point that leads on from it, so it's left out, and the path starts from the separate reactants.", "net_reaction": {"about": "That bond's reaction with the neutral reagent, between separate molecules in the continuum with no explicit water, each at 1 mol/L but for water, which is pure. Against eight measured equilibria, ωB97M-V's net reactions are 28 kJ/mol (109%) too favourable for the four in which HF replaces a borate's OH, and 6 (47%) off on average for the rest.", "smiles": "O + [SiH3][O][Ge]([SiH3])([SiH3])[SiH3] >> [OH][Ge]([SiH3])([SiH3])[O][SiH3] + [SiH4]", "free_energy_at_25_C_kJ_per_mol": {"ωB97M-V": -24.8, "PBE0-D3(BJ)": -7.5, "r²SCAN-D4": -21.0, "LC-ωPBE-D3(BJ)": -13.6, "CCSD(T)": -17.3, "ωB97M-V in C-PCM": -26.1}, "energy_without_thermal_terms_by_ωB97M-V_kJ_per_mol": -7.3}, "other_saddles_or_held_points": {"about": "These are the structures' own B3LYP-D4 energies, with no thermal terms, above the separate reactants. None is on the paths above.", "list": [{"between": ["intermediate 2", "a side reaction's product"], "is_a_saddle": false, "energy_kJ_per_mol": 42.9, "changing_bonds_ang": ["Ge–Si 3.91"]}]}, "starts_in_the_search": 8145, "doubts": ["Some of these results are doubtful; see the notes after them."], "series": ["Ge–SiH₃, with SiH₃ or OSiH₃ on the centre, in which what changes is the number of OSiH₃ groups on the centre", "Ge(OSiH₃)(SiH₃)₂–SiH₃ with each etchant"], "structures_ang": {"the separate cluster": ["Si 0.336 2.557 1.020", "O -0.371 1.078 1.018", "Ge -0.177 -0.430 -0.033", "Si -1.514 -2.044 1.130", "Si -1.039 0.169 -2.195", "Si 2.171 -0.946 -0.047", "H 1.813 2.440 1.153", "H 0.043 3.295 -0.238", "H -0.200 3.324 2.171", "H -2.918 -1.567 1.206", "H -0.985 -2.236 2.505", "H -1.470 -3.336 0.399", "H -0.219 1.256 -2.787", "H -0.996 -1.019 -3.085", "H -2.444 0.635 -2.061", "H 2.930 0.129 -0.736", "H 2.665 -1.077 1.348", "H 2.375 -2.229 -0.767"], "saddle 1": ["Si -0.851 -4.052 0.544", "O -0.001 -3.052 -0.426", "Ge 0.006 -1.161 -0.574", "Si 0.636 -0.484 1.639", "Si 1.661 -0.847 -2.263", "Si -2.251 -0.655 -1.181", "O 0.833 3.622 2.073", "O 0.068 1.458 -0.924", "O 2.373 2.735 -0.136", "O -1.192 2.887 0.604", "H -1.604 -5.048 -0.265", "H -1.830 -3.292 1.372", "H 0.051 -4.796 1.464", "H 0.746 -1.700 2.490", "H -0.380 0.415 2.242", "H 1.949 0.207 1.639", "H 1.099 -0.084 -3.408", "H 2.141 -2.162 -2.768", "H 2.826 -0.104 -1.719", "H -2.883 0.230 -0.170", "H -2.300 0.019 -2.504", "H -3.051 -1.908 -1.267", "H 0.938 2.973 2.785", "H -0.554 2.100 -0.230", "H -0.197 1.703 -1.822", "H 1.613 2.228 -0.517", "H 1.981 3.108 0.684", "H -1.835 2.339 1.077", "H 0.005 3.321 1.561"], "intermediate 1": ["Si -2.422 -1.370 1.576", "O -0.967 -0.790 1.208", "Ge 0.057 -0.426 -0.919", "Si 1.933 -1.198 0.337", "Si -1.128 -2.278 -1.883", "Si -1.249 1.540 -0.640", "O 1.995 2.624 1.402", "O 2.271 2.295 -1.403", "O 0.114 1.018 2.780", "O 0.983 0.214 -2.524", "H -3.310 -1.515 0.380", "H -3.163 -0.494 2.539", "H -2.374 -2.727 2.209", "H 3.141 -1.236 -0.537", "H 1.664 -2.590 0.786", "H 2.262 -0.379 1.527", "H -0.293 -2.875 -2.962", "H -2.418 -1.860 -2.495", "H -1.411 -3.340 -0.881", "H -1.143 2.424 -1.836", "H -0.874 2.341 0.547", "H -2.676 1.144 -0.508", "H 1.323 2.029 1.804", "H 1.910 3.097 -1.808", "H 2.007 2.420 0.442", "H 0.633 0.521 3.429", "H -0.301 0.313 2.188", "H 1.831 1.542 -1.888", "H 1.604 -0.445 -2.869"], "held point 1": ["Si 1.223 0.755 2.900", "O 0.667 -0.142 1.636", "Ge -0.165 0.336 0.058", "Si 1.427 -0.310 -1.619", "Si -2.412 -0.469 0.292", "Si -0.983 -3.372 -1.971", "O 2.025 3.440 -0.484", "O -2.602 3.254 -0.789", "O -0.294 2.147 0.190", "O 0.832 -2.944 1.649", "H 1.848 -0.182 3.864", "H 2.236 1.745 2.453", "H 0.118 1.483 3.574", "H 0.882 -0.093 -2.979", "H 1.823 -1.721 -1.414", "H 2.622 0.560 -1.429", "H -2.390 -1.886 0.720", "H -3.046 0.353 1.359", "H -3.169 -0.300 -0.970", "H -0.051 -4.242 -2.827", "H -2.131 -4.393 -1.924", "H -0.370 -3.819 -0.632", "H 1.971 3.853 -1.360", "H -2.733 2.847 -1.658", "H -1.751 2.874 -0.462", "H 0.392 -3.197 0.815", "H 0.533 2.620 -0.076", "H 0.783 -1.964 1.664", "H 2.716 2.765 -0.579"], "intermediate 2": ["Si -0.911 -1.362 1.862", "O -0.870 -1.008 0.251", "Ge 0.473 -0.502 -0.902", "Si -0.571 0.066 -2.985", "Si 2.188 -2.189 -0.798", "Si 3.093 0.005 2.120", "O 1.076 1.072 -0.221", "O -3.411 -0.379 -0.782", "O -0.899 2.611 0.826", "O -3.148 2.403 -0.701", "H -0.565 -0.178 2.685", "H 0.027 -2.465 2.186", "H -2.296 -1.788 2.177", "H 0.518 0.303 -3.965", "H -1.415 -1.063 -3.446", "H -1.384 1.296 -2.834", "H 1.803 -3.275 -1.738", "H 2.312 -2.756 0.564", "H 3.473 -1.600 -1.243", "H 3.599 0.977 3.184", "H 2.566 -1.067 3.067", "H 4.433 -0.653 1.803", "H 1.742 0.847 0.517", "H -2.547 -0.662 -0.420", "H -3.362 0.603 -0.762", "H -0.551 3.514 0.885", "H -0.157 2.071 0.446", "H -2.905 2.666 -1.601", "H -2.314 2.511 -0.174"], "saddle 2": ["Si 0.288 -2.801 1.447", "O -0.469 -2.341 0.067", "Ge -0.657 -0.693 -0.740", "Si -3.037 -0.428 -0.959", "Si 0.795 -0.794 -2.647", "Si -2.141 1.246 2.504", "O 0.003 0.494 0.425", "O 0.623 2.848 -0.894", "O 2.633 0.425 0.859", "O 3.339 2.036 -1.228", "H -0.274 -2.120 2.642", "H 0.100 -4.266 1.600", "H 1.746 -2.511 1.394", "H -3.703 -0.814 0.310", "H -3.533 -1.304 -2.052", "H -3.361 0.984 -1.286", "H 0.364 -1.892 -3.550", "H 2.178 -1.061 -2.176", "H 0.761 0.492 -3.388", "H -1.745 2.142 3.658", "H -3.362 1.968 1.977", "H -2.781 0.088 3.235", "H -0.842 0.811 1.281", "H 0.347 2.030 -0.411", "H 1.564 2.674 -1.104", "H 2.899 -0.507 0.841", "H 1.640 0.412 0.729", "H 3.457 1.502 -2.029", "H 3.168 1.380 -0.506"], "the products' complex": ["Si -0.953 1.050 2.070", "O -0.771 0.902 0.449", "Ge 0.201 -0.316 -0.553", "Si -0.913 -0.272 -2.685", "Si 2.502 0.392 -0.379", "Si 0.261 3.869 -0.499", "O -0.002 -1.878 0.239", "O -0.098 -3.919 -1.438", "O 1.598 -2.179 2.297", "O -2.483 -2.486 0.899", "H -1.421 2.425 2.374", "H -1.957 0.087 2.597", "H 0.329 0.808 2.786", "H -1.106 1.123 -3.156", "H -2.240 -0.927 -2.552", "H -0.110 -1.010 -3.694", "H 3.390 -0.761 -0.684", "H 2.783 0.865 1.000", "H 2.810 1.489 -1.332", "H 1.077 3.346 0.622", "H 0.347 2.955 -1.661", "H 0.794 5.199 -0.895", "H -1.150 4.027 -0.075", "H -0.057 -3.141 -0.800", "H -1.041 -4.126 -1.510", "H 0.973 -2.061 1.510", "H 1.507 -1.358 2.802", "H -1.540 -2.223 0.658", "H -2.730 -1.878 1.610"]}, "notes_on_the_results": {"doubts": ["The highest point of the climb is held point 1, and no saddle, so the barrier is only a rough one."]}, "run_times": ["search by a learned potential (OrbMol-v2) plus a model of solvation (29 atoms): 1,044 s on 32 vCPUs (Intel Xeon).", "convergence of saddles, with the descents to their ends, by B3LYP-D4 in C-PCM water, in PySCF, 4 runs (29 atoms): 730 to 2,134 s each on 16 vCPUs (AMD EPYC, Intel Xeon).", "relaxation of the lowest candidates by B3LYP-D4 in C-PCM water, in PySCF, 4 runs (29 atoms): 446 to 740 s each on 16 vCPUs (AMD EPYC, Intel Xeon).", "vibrations by B3LYP-D4 in C-PCM water, in PySCF, 7 runs (29 atoms): 650 to 1,120 s each on 32 vCPUs (AMD EPYC, Intel Xeon).", "def2-TZVPD single points in PySCF, in four functionals in SMD water, and in ωB97M-V also in C-PCM and a vacuum, 14 runs (3 to 29 atoms): 18 to 1,628 s each on 4 vCPUs (AMD EPYC, Intel Xeon).", "search by a learned potential (OrbMol-v2) plus a model of solvation, 3 runs (11 to 18 atoms): 31 to 298 s each on 16 vCPUs (AMD EPYC).", "relaxation of the lowest candidates by B3LYP-D4 in C-PCM water, in PySCF, 2 runs (16 to 18 atoms): 111 to 183 s each on 8 vCPUs (AMD EPYC).", "vibrations by B3LYP-D4 in C-PCM water, in PySCF, 2 runs (16 to 18 atoms): 218 to 286 s each on 16 vCPUs (AMD EPYC).", "relaxation of the lowest candidates by B3LYP-D4 in C-PCM water, in PySCF, 3 runs (3 to 11 atoms): 15 to 108 s each on 4 vCPUs (AMD EPYC).", "vibrations by B3LYP-D4 in C-PCM water, in PySCF, 3 runs (3 to 11 atoms): 7 to 101 s each on 4 vCPUs (AMD EPYC).", "search by a learned potential (OrbMol-v2) plus a model of solvation, 2 runs (3 to 5 atoms): 10 to 16 s each on 4 vCPUs (AMD EPYC)."]}